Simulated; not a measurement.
{"formula": "Tl2FeRhO6", "space_group": "R3", "property": "orbital make-up of the electronic states", "method": {"name": "r²SCAN+U (U = 2.5 eV on Fe), with Löwdin's projections of the states", "program": "our DFT code", "known_error": "In our tests on eleven compounds of Cr to Ni, VASP's U, which acts on other orbitals than our DFT code's, gave the d states 1 to 9 points more of the valence edge, in one made the lowest empty state another band's, and moved the d states' centre up by up to 0.4 eV and the anion's p down by up to 0.6 in the five where those were compared, while another choice of orbitals often changes a share by 10 to 60% of itself."}, "notes": ["Our DFT code projects the states on free atoms' orbitals, made orthogonal by Löwdin's method, and our own script averages over energy, so counts and shares are approximate.", "A shell's centre is the mean energy of the middle 80% of its filled states, over all its element's atoms, and its marks are the means around their 10% and 90% points. Its count includes its share of the bonds, so a formally empty shell has one too.", "What a shell has below the lowest energy that is counted, as in the 2s bands of N, O and F, is left out, so its count can be short.", "Energies are from the Fermi level, and states are counted down to −12 eV, or −17 for Tl 6s. A shell may have gaps between its marks, so its centre is a mean and needn't be a level. Weight in a distant band can pull a mark far out, and the centre too.", "The U lowers the filled states of the shell that it acts on and raises the empty ones, so these figures depend on its size.", "Densities of states are of both spins, and are converged to about 5%, except beside narrow peaks and in dips. Those at the Fermi level are averaged over about 0.1 eV, so beside a steep edge they take in its tail.", "The rest of the states lies in shells that aren't named, such as most elements' outer s, or in no orbital, as between the atoms. Most metals' empty p shells aren't projected on, so their neighbours' counts and shares take in part of that weight.", "These states are calculated without spin–orbit coupling, which would split Tl 6p.", "The remaining notes are on the crystal's structure and ground state.", "r²SCAN+U can choose the wrong magnetic order, or give one to a crystal that really has none."], "caution": "Some of these results are doubtful; see the notes after them.", "values": {"filled_shells": {"Tl 6s": {"electrons_per_atom": 0.9, "centre_eV": -6.09, "lower_mark_eV": -7.9, "upper_mark_eV": -1.7}, "Tl 6p": {"electrons_per_atom": 0.7, "centre_eV": -4.42, "lower_mark_eV": -7.0, "upper_mark_eV": -1.8}, "Fe 3d": {"electrons_per_atom": 5.7, "centre_eV": -6.82, "lower_mark_eV": -8.0, "upper_mark_eV": -2.9}, "Rh 4d": {"electrons_per_atom": 7.2, "centre_eV": -2.43, "lower_mark_eV": -6.2, "upper_mark_eV": -0.3}, "O 2p": {"electrons_per_atom": 4.9, "centre_eV": -3.84, "lower_mark_eV": -6.9, "upper_mark_eV": -1.7}}, "states_at_the_fermi_level_per_eV_per_atom": 0.025, "mean_states_per_eV_per_atom_in_ranges_from_the_fermi_level": {"−1.5 to 0 eV": 0.4, "−0.3 to 0 eV": 0.5, "0 to 0.3 eV": 0.008, "0 to 1.5 eV": 0.2}, "shares_at_the_fermi_level_percent": {"Rh 4d": 55, "O 2p": 39, "Fe 3d": 2, "Tl 6p": 1, "Tl 6s": 1, "the rest": 2}, "states_at_the_fermi_level_per_eV_per_atom_of_its_element": {"Tl 6s": 0.001, "Tl 6p": 0.001, "Fe 3d": 0.006, "Rh 4d": 0.14, "O 2p": 0.017}}, "structure": {"cell": {"a": 5.485, "c": 13.512}, "sites": [["Tl", "3a", 0, 0, 0], ["Tl", "3a", 0, 0, 0.4935], ["Fe", "3a", 0, 0, 0.2331], ["Rh", "3a", 0, 0, 0.7282], ["O", "9b", 0.0652, 0.3439, 0.8058], ["O", "9b", 0.0656, 0.7212, 0.3062]], "relaxed_in": "r²SCAN+U (U = 2.5 eV on Fe)", "starting_structure": "a calculated one from the Alexandria database"}, "ground_state": {"method": "r²SCAN+U", "program": "our DFT code", "energy_above_hull_meV_per_atom": 62, "magnetic_order": "antiferromagnetic"}, "notes_on_the_results": {"notes": ["Averaged over about 0.1 eV, the curve that gives the ranges' means has 0.141 at its own Fermi level, so the figures at the Fermi level depend much on how the states are smeared and sampled.", "Within 1.5 eV of the Fermi level the density of states, per eV and atom and averaged over about 0.1 eV, is highest (0.78) at −0.35 eV. It stays above half of that from −0.97 to −0.08 eV. Unaveraged, it is under 0.002, as in a gap or a very light band, from about −1.53 to −1.18 eV.", "The remaining notes are on the crystal's structure and ground state.", "The electrons with a U may settle in several states, and this is the lowest that a search found in this cell.", "The crystal comes out as a metal with its U, which suits insulators: a U favours moments, and an order of charges or orbitals that would open a gap can be missed."]}, "run_times": {"this_property": ["Our DFT code, r²SCAN+U single point with density of states (20 atoms, 256 k-points, 1,680-point k-mesh for the density of states, spin-polarised): 18 min on 16 vCPUs (Intel Xeon)."]}}